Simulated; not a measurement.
{"formula": "Sr2RuO4", "space_group": "I4/mmm", "property": "dilute substitutional solute", "of": {"solute": "Co"}, "method": {"name": "r²SCAN supercell, relaxed in a fixed cell and corrected for its strain", "program": "dft", "known_error": "In pure non-magnetic metals, plain r²SCAN missed 22 measured heats of solution by 0.13 eV on average and up to 0.5, 32 changes of volume by 0.6 Å³ and up to 3.8, with transition metals' the worst, and 18 bindings with a vacancy by 0.07 eV and up to 0.2, and all three heats at saturation were 0.3 to 0.7 eV too high; no compound was checked; no magnet was checked in this functional."}, "notes": ["One atom of Co took the place of one of Ru or Sr or O in a ferromagnetic supercell of 63 atoms that repeats every 10.4 Å, and the atoms were relaxed in the fixed cell. Each of four unlike sites was calculated.", "An element's sites are numbered in the order in which the structure lists them.", "The remaining notes are on the crystal's structure and ground state.", "Without a U, r²SCAN can turn an insulating oxide or halide with moments into a metal.", "r²SCAN can give a metal moments that are too large, or that the real one lacks, and can choose the wrong order."], "caution": "Some of these results are doubtful; see the notes after them.", "structure": {"cell": {"a": 3.89, "c": 12.692}, "sites": [["Sr", "4e", 0, 0, 0.3538], ["Ru", "2a", 0, 0, 0], ["O", "4c", 0, 0.5, 0], ["O", "4e", 0, 0, 0.1618]], "relaxed_in": "r²SCAN", "starting_structure": "a measured one from the Crystallography Open Database"}, "values": {"replaces": "Ru", "heat_of_solution_from_its_element_eV": -1.46, "chemical_potential_of_the_replaced_atom_for_that_heat_from_its_element_eV": -0.86, "heat_of_solution_at_saturation_eV": 0.07, "change_of_volume_Å3_per_solute_atom": 0.0, "solute_moment_μB": 2.7}, "ground_state": {"method": "r²SCAN", "program": "dft", "energy_above_hull_meV_per_atom": 0, "magnetic_order": "ferromagnetic", "kind_of_order_is_decided_in_this_method": false}, "notes_on_the_results": {"notes": ["Those differ slightly, which adds to the error of any difference between the runs, and can by itself fail a check.", "Its heat of solution on Ru is −1.46 eV, counted from ferromagnetic fcc Co (space group Fm-3m, lower in r²SCAN than its usual form), so dissolving it gives off heat. That is for the growth of the host that favours the solute most, with a chemical potential, counted from the element at 0 K, of −0.86 eV for Ru, in equilibrium with solid Sr₄RuO₆ from Alexandria and solid Sr₄Ru₂O₉ from the Materials Project. The heat would be 1.40 eV on Sr, 4.80 eV on O1 and 5.73 eV on O2, in the growth that favours each. So those differences needn't be site preferences. The Co prefers the site of Ru to that of Sr by 3.04 eV where the host is grown poorest in Ru, the site of Ru to that of Sr by 2.48 eV where it is poorest in Sr, and the site of Ru to that of Sr by 2.62 eV where it is poorest in O. At saturation the heat on Ru is 0.07 eV, with chemical potentials, counted from the elements at 0 K, of −0.67 eV for Co and 0.00 eV for Ru, in equilibrium with solid Sr₆CoRu₂O₁₂ (structure by analogy). That heat depends on how stable solid Sr₆CoRu₂O₁₂ really is, for which only a predicted structure was used. The higher the heat at saturation, the less dissolves. r²SCAN puts the magnetic metal Co too low in energy beside many of its compounds, so a heat that is counted from it may be some tenths of an eV too high, above all where the solute loses its moment.", "With the Co on Ru, relaxing moves the nearest atoms: 6 O by 0.03 Å outwards. The Co stays on the site, and as nearest neighbours has 6 O at 1.97 to 2.09 Å. By the cell's stress and the host's bulk modulus, each atom of Co would hardly change the crystal's volume, by 0.0 Å³. The Co has a moment of 2.69 μB, along the host's. It changes the crystal's net moment by +3.00 μB.", "On Sr the Co would change the volume by −0.5 Å³, ends 1.07 Å off the site, has a moment of 2.30 μB against the host's, and has 3 O at 1.87 to 1.94 Å. On O1 it would change the volume by +14.4 Å³, ends 0.82 Å off the site, has a moment of 0.32 μB against the host's, and has 2 O at 1.99 Å and 2 Ru at 2.08 to 2.12 Å. On O2 it would change the volume by +10.7 Å³, has a moment of 1.65 μB against the host's, and has 1 Ru at 2.21 Å and 1 Sr at 2.59 Å.", "No site between the atoms was calculated. Each cell was relaxed again after the Co had been pushed 0.3 Å off its place, so that no symmetry could hold it. That lowered the cell's energy by 0.24 eV for the lone Co on Ru, 0.72 eV for the lone Co on Sr, 1.77 eV for the lone Co on O1 and 0.14 eV for the lone Co on O2, and the results above are for those forms. A lower form may still have been missed. Zero-point motion and the entropy of vibrations are left out.", "The remaining notes are on the crystal's structure and ground state.", "The magnetic order is undecided, since the lowest states are too close to rank with confidence.", "The Ru ions lie on a symmetry axis and, by a rough count from the net moment, may have their d level partly filled, and no run started from a Jahn–Teller distortion that alternates from ion to ion. So r²SCAN could have missed a gap that needs such a distortion, or an order of the orbitals or charges.", "The ground state leaves out spin–orbit coupling, which is strong on Ru, and can change or remove the moments, and with them the order and any gap."]}, "run_times": {"this_property": ["Choice of a supercell: 3 s on 16 vCPUs (AMD EPYC).", "r²SCAN single point, 21 runs (spin-polarised): from 10 s (7 atoms, 1,728 k-points) to 18 min (63 atoms, 192 k-points) on 16 vCPUs (AMD EPYC), summing to 88 min.", "r²SCAN relaxation in a fixed cell (63 atoms, 3×3×3 k-mesh, spin-polarised, 12 steps): 21 min on 16 vCPUs (AMD EPYC).", "r²SCAN single point, 6 runs (63 atoms, spin-polarised): from 55 s (3×3×3 k-mesh) to 14 min (192 k-points) on 16 vCPUs (AMD EPYC), summing to 41 min.", "r²SCAN relaxation in a fixed cell, 16 runs (63 atoms, 3×3×3 k-mesh, spin-polarised): from 41 s (5 steps) to 6.1 min (8 steps) on 16 vCPUs (AMD EPYC), summing to 38 min.", "Together these used 50 vCPU-hours.", "Its runs, timed or not, include those on the perfect crystal, but not any shared ones behind its elements' energies and its competing phases."]}}